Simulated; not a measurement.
{"formula": "Y4Sb2PSe", "space_group": "P2/m", "property": "electric field gradients and quadrupole couplings", "method": {"name": "r²SCAN+rVV10", "program": "dft", "known_error": "In our tests on 74 crystals, 83 quadrupole couplings of various elements lay typically 10% from the measured ones, and within 25% four times in five, though small ones can be far off."}, "notes": ["The gradients are for atoms at rest. Vzz is the tensor's principal value of largest size. A coupling is the size of eQVzz/h, for the isotope's tabulated quadrupole moment Q (Stone, IAEA, INDC(NDS)-0833, 2021). A site's number counts its element's sites in the structure's order.", "Spin–orbit coupling is left out, which can move the gradients at and beside Sb. In our tests it moved some heavy elements' by next to nothing, and Bi's in Bi₂Se₃ by over half."], "caution": "Some of these results are doubtful; see the notes after them.", "structure": {"cell": {"a": 7.274, "b": 4.195, "c": 7.289, "beta": 109.33}, "sites": [["Y", "2m", 0.2362, 0, 0.7311], ["Y", "2n", 0.2456, 0.5, 0.2637], ["Sb", "1a", 0, 0, 0], ["Sb", "1e", 0.5, 0.5, 0], ["P", "1f", 0, 0.5, 0.5], ["Se", "1g", 0.5, 0, 0.5]], "relaxed_in": "r²SCAN+rVV10", "starting_structure": "a calculated one from the Alexandria database"}, "values": {"sites": {"Y1": {"Vzz_1e21_V_per_m2": 2.61, "asymmetry": 0.06}, "Y2": {"Vzz_1e21_V_per_m2": -2.77, "asymmetry": 0.24}, "Sb1": {"Vzz_1e21_V_per_m2": 1.86, "asymmetry": 0.32, "Vzz_axis": "at 46° to its shortest bond (to Y)", "isotope": "121Sb", "quadrupole_coupling_size_MHz": 24.4, "highest_NQR_line_MHz": 7.17}, "Sb2": {"Vzz_1e21_V_per_m2": 2.47, "asymmetry": 0.06, "Vzz_axis": "along c", "isotope": "121Sb", "quadrupole_coupling_size_MHz": 32.4, "highest_NQR_line_MHz": 9.7}, "P": {"Vzz_1e21_V_per_m2": -0.78, "asymmetry": 0.41}, "Se": {"Vzz_1e21_V_per_m2": -2.96, "asymmetry": 0.32}}}, "ground_state": {"method": "r²SCAN+rVV10", "program": "dft", "energy_above_hull_meV_per_atom": 43, "magnetic_order": "none"}, "notes_on_the_results": {"notes": ["At Sb2, a coarser mesh of k-points changes the gradient by 7%.", "By Löwdin's projections, Sb1's p orbital along the axis of Vzz holds 1.33 electrons, and the two across it 1.32 each on average; Sb2's p orbital along the axis of Vzz holds 1.34 electrons, and the two across it 1.33 each on average. These counts move charge from anions to cations, so they compare only between sites with like neighbours, and to about 0.03 electron. In our tests an imbalance of under 0.2 electron followed the gradient poorly.", "At Y1, Y2, P and Se, a coarser mesh of k-points may change the gradient by up to a quarter, or by 0.04 × 10²¹ V/m² where it is small."]}, "run_times": {"this_property": ["r²SCAN+rVV10 single point with electric field gradients, 2 runs (8 atoms): 18 s (960 k-points) and 30 s (1,936 k-points) on 16 vCPUs (AMD EPYC).", "r²SCAN+rVV10 single point (8 atoms, 420 k-points): 14 s on 16 vCPUs (AMD EPYC).", "Together these used 17 vCPU-minutes."]}}